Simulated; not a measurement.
{"step": "SiH3SiH2SiH2* → SiH3SiH2* + SiH2*", "face": "ZrSi₂(021)", "about": "Part of a network of reactions for the thermal atomic layer deposition of ZrSi2 on itself. The slab was cut from the crystal at rev-vdW-DF2's lattice (a = 3.698, b = 14.789, c = 3.674 Å), and is 8.9 Å thick, with its lowest 56% of atoms held and Si outermost. In rev-vdW-DF2 it had the lowest surface energy, by only 2.8%, of 36 endings of 9 low-index faces that aren't polar, each in its smallest cell, at chemical potentials midway between those of the film's equilibria with its two neighbouring solids. In rev-vdW-DF2's tests of this slab with Cl, CO and an adatom, a finer k-mesh than the energies' moved an energy of adsorption by up to 0.02 eV (1.3%), a wider cell (where the site was the same) by 0.03 eV (2.3%), and more held layers by 0.10 eV (7.1%), where the percentages are of those energies' mean size. By rev-vdW-DF2's static energies this ending would take up more Si even at the film's Si-poor limit, so a lone fragment here binds to a face that would probably be partly covered.", "method": "Plane-wave PAW DFT in our DFT code. rev-vdW-DF2 made the structures and vibrations, from starts that learned potentials proposed, and r²SCAN+rVV10, optB88-vdW and RPBE are single points on those structures. optB88-vdW is close kin to rev-vdW-DF2, so their agreement shows little, and RPBE has no dispersion, so it binds large fragments too weakly. A star marks what is adsorbed. Each fragment is alone in its cell on a clean face, where a film that grows is crowded and rough. Energies are electronic, with no zero-point energy unless they say so. The slab is Zr18Si36, with its lowest 30 atoms held, in a cell of 0.92 nm² by 27.5 Å, with a dipole correction. Its k-mesh is 2×2 shifted for structures and 3×3 for energies, which are extrapolated from a Gaussian smearing of 0.2 eV. Each energy had a search for lower electronic states. rev-vdW-DF2's also tested for a magnet, and the other methods have spin only where it found one. Wavenumbers are with the slab held still, so by the reduced mass the stretch of a bond to one of its atoms is too low, by up to about half where that atom is much the lighter. Reactants and products are each at their lowest found, and apart, from runs that aren't among those timed here. Atoms count as bonded within 1.22 times the sum of their covalent radii plus 0.1 Å, and hollows of different stacking aren't told apart.", "search": "The learned potential PET-MAD began 18 scans and 40 guesses with the bonds half made, and refined the lowest, which it also tried at 24 other places. Another learned potential climbed from 32 copies of the lowest tops. DFT tried 3 of the lowest paths, and a lower one may exist. Moves between sites and conformers are taken to be faster than the step. One calculator jumped between all these structures, which is the likely cause of any warning on its trajectory's energy.", "known_errors": ["Against 15 barriers of small molecules on Ru, Rh, Ir and NiAl, derived from measurements (three are those of functionals that match molecular beams, one of them RPBE), the mean absolute error was 0.41 eV (46% of the mean size) in rev-vdW-DF2, 0.50 (55%) in r²SCAN+rVV10, 0.35 (39%) in optB88-vdW and 0.16 (18%) in RPBE. On average rev-vdW-DF2 put the 7 from the gas 0.56 eV (77%) too low, the 5 splittings on the surface 0.29 eV (31%) too low and the 3 recombinations 0.28 eV (22%) too high. In rev-vdW-DF2, 29 differences between them of over 0.2 eV (0.87 on average) were 58% off, and 86% had the right sign. So rev-vdW-DF2 missed our pass mark (0.2 eV and 25%, with differences under 50% off and 85% right in sign). RPBE met it. Trends between faces are barely tested. No measured case had a halogen, a precursor or a large ligand, or was on Mo or a silicide.", "A random 162 steps were searched again on PET-MAD alone, about three times as hard and from another seed. In rev-vdW-DF2 its top was over 0.1 eV lower (about 14% of a typical barrier) in 24, and that much higher in 11. Only 10 of the lower ones were converged saddles that lead to the products, and those were at most 0.5 eV lower.", "As a test of the program alone, VASP made r²SCAN+rVV10 single points on the same structures for 1099 steps of smaller fragments without spin. Its barriers differed from our DFT code's by a mean 0.004 eV (0.6% of their mean size), and by at most 0.03."], "outcome": "The top is a saddle that was converged on DFT's forces, with a negative curvature along its mode. DFT relaxations from its two sides gave the structures before and after it. Those could stop at 0.05 eV/Å, so either may be a shelf and no true minimum.", "top_above_the_reactants_eV": {"rev-vdW-DF2": 0.55, "r²SCAN+rVV10": 0.71, "optB88-vdW": 0.72, "RPBE": 0.61, "range": "0.17 eV, 26% of their mean size (0.17 eV without RPBE)"}, "reaction_energy_eV": {"rev-vdW-DF2": -0.63, "r²SCAN+rVV10": -0.71, "optB88-vdW": -0.46, "RPBE": -0.47, "range": "0.25 eV, 44% of their mean size (0.25 eV without RPBE)", "signs": "agree"}, "rates": {"about": "By transition-state theory, at kT/h over the highest in free energy of the top and the two sides, with no tunnelling, diffusion or count of equivalent paths. Where two fragments meet, a constant is per site, and is to be multiplied by both coverages. The adsorbate's atoms vibrate harmonically on a rigid slab, with imaginary modes and those under 50 cm⁻¹ raised to that, which understates the entropy of what is loosely bound.", "°C": [200, 300, 400], "forward": {"rev-vdW-DF2_zero_point_change_to_the_top_eV": -0.06, "rev-vdW-DF2_prefactor_over_the_top_at_300_°C_per_s": "5.6e+12", "log10_rate_constant_per_s": {"rev-vdW-DF2": [7.4, 8.4, 9.1], "r²SCAN+rVV10": [5.7, 7.0, 7.9], "optB88-vdW": [5.6, 6.9, 7.8], "RPBE": [6.8, 7.8, 8.6], "range": [1.8, 1.5, 1.3], "range_without_RPBE": [1.8, 1.5, 1.3]}}, "backward": {"rev-vdW-DF2_zero_point_change_to_the_top_eV": -0.04, "rev-vdW-DF2_prefactor_over_the_top_at_300_°C_per_s": "2.8e+13", "log10_rate_constant_per_s": {"rev-vdW-DF2": [1.2, 3.4, 4.9], "r²SCAN+rVV10": [-1.4, 1.2, 3.1], "optB88-vdW": [1.2, 3.4, 4.9], "RPBE": [2.2, 4.3, 5.7], "range": [3.6, 3.1, 2.6], "range_without_RPBE": [2.6, 2.2, 1.8]}}}, "in_rev-vdW-DF2": {"apart": {"SiH3SiH2SiH2*": "Si to 1 Si and 1 Zr; H to 1 Zr (×2); Si to 1 Zr", "SiH2*": "Si to 2 Si and 2 Zr; H to 1 Zr", "SiH3SiH2*": "Si to 1 Si and 1 Zr; H to 1 Zr (×2); Si to 1 Zr"}, "along_the_path": {"before": {"eV_against_the_top_on_the_structures_mesh": -0.02, "parting_Si1–Si4_Å": 2.47, "bonded": "Si to 1 Si and 2 Zr; H to 1 Zr (×2); Si to 2 Si and 1 Zr"}, "top": {"eV_against_the_top_on_the_structures_mesh": 0.0, "parting_Si1–Si4_Å": 2.71, "bonded": "Si to 1 Si and 2 Zr; H to 1 Zr (×2); Si to 1 Si and 1 Zr"}, "after": {"eV_against_the_top_on_the_structures_mesh": -0.25, "parting_Si1–Si4_Å": 3.8, "bonded": "Si to 1 Si and 2 Zr; H to 1 Zr (×2); Si to 1 Si and 1 Zr"}}, "at_the_top": {"bonds_to_the_slab_Å": {"Si1–Si(s)": [2.63], "Si1–Zr(s)": [2.8, 2.81], "H2–Zr(s)": [2.06], "Si4–Si(s)": [2.54], "Si4–Zr(s)": [2.97], "H5–Zr(s)": [2.07]}, "own_bonds_Å": {"Si1–H2": 1.59, "Si1–H3": 1.51, "Si1–Si4": 2.71, "Si4–H5": 1.6, "Si4–H6": 1.51, "Si4–Si7": 2.39, "Si7–H8": 1.5, "Si7–H9": 1.5, "Si7–H10": 1.49}, "bader_charge_e": -0.55, "bader_charges_e": {"Si1": 0.93, "Si4": 0.96, "Si7": 1.98}, "work_function_eV": {"clean": 4.95, "with_it": 4.76}, "d_band_centre_of_the_bonded_atoms_when_clean_eV": 1.3, "largest_move_of_a_slab_atom_Å": 0.14, "wavenumbers_cm-1": "51i 68 83 124 147 160 179 185 226 394 417 455 467 492 513 596 642 692 827 895 904 1120 1186 1528 1585 2034 2060 2119 2134 2158", "structure_Å": "Si1 0.00 0.00 0.94; H2 0.58 1.48 0.93; H3 -0.43 0.07 2.39; Si4 2.35 -1.27 1.40; H5 3.43 -2.36 0.91; H6 3.28 -0.53 2.32; Si7 1.18 -2.77 2.85; H8 1.55 -2.40 4.26; H9 1.64 -4.17 2.58; H10 -0.30 -2.68 2.70; Zr(s) -1.47 -1.24 -1.09; Zr(s) 0.56 1.85 -1.10; Si(s) -2.09 1.33 0.06; Zr(s) 3.42 -2.33 -1.17; Si(s) 2.78 0.30 -0.54"}}, "run_times": ["a search for a fragment's poses with the learned potential PET-MAD (64 atoms): 329 s on 16 vCPUs (Intel Xeon).", "a search for a step's saddles with the learned potential PET-MAD (64 atoms): 732 s on 16 vCPUs (AMD EPYC).", "rev-vdW-DF2 search for a saddle and its ends in our DFT code, with the learned potential PET-MAD choosing the steps, 2 runs (64 atoms): 218 to 362 s each on 16 vCPUs (AMD EPYC).", "rev-vdW-DF2 relaxation of a slab in our DFT code (54 atoms): 18 s on 16 vCPUs (AMD EPYC).", "rev-vdW-DF2 single point on a slab in our DFT code, with a search for lower electronic states, 3 runs (54 to 64 atoms): 10 to 330 s each on 16 vCPUs (AMD EPYC, Intel Xeon).", "r²SCAN+rVV10 single point on a slab in our DFT code, with a search for lower electronic states, 2 runs (54 to 64 atoms): 81 to 227 s each on 16 vCPUs (Intel Xeon).", "optB88-vdW single point on a slab in our DFT code, with a search for lower electronic states, 2 runs (54 to 64 atoms): 25 to 75 s each on 16 vCPUs (AMD EPYC, Intel Xeon).", "RPBE single point on a slab in our DFT code, with a search for lower electronic states, 2 runs (54 to 64 atoms): 38 to 42 s each on 16 vCPUs (Intel Xeon).", "searches for saddles and their ends with a learned potential, and not DFT (64 atoms): 25 s on one shared H100.", "rev-vdW-DF2 force constants of an adsorbate by finite differences in our DFT code, 2 runs (64 atoms): 385 to 386 s each on 16 vCPUs (Intel Xeon)."]}